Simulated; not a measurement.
{"formula": "Ba2Pd4Zn3Ga", "space_group": "P-4m2", "property": "orbital make-up of the electronic states", "method": {"name": "r²SCAN, with Löwdin's projections of the states", "program": "our DFT code", "known_error": "In our tests on 61 crystals, our DFT code and VASP agreed within 0.05 eV on a centre and 1 point on a share nine times in ten, but another choice of orbitals often changes a share by 10 to 60% of itself, and typically moves a centre by 0.1 eV, or by 0.3 for an early metal's d and 0.7 for a metal's p."}, "notes": ["Our DFT code projects the states on free atoms' orbitals, made orthogonal by Löwdin's method, and our own script averages over energy, so counts and shares are approximate.", "A shell's centre is the mean energy of the middle 80% of its filled states, over all its element's atoms, and its marks are the means around their 10% and 90% points. Its count includes its share of the bonds, so a formally empty shell has one too.", "In our tests against measurement (in arXiv:1505.05245 and arXiv:2007.11150), r²SCAN put the d states of Zn and Cd 1.6 to 3.2 eV too high.", "Energies are from the Fermi level, and states are counted down to −12 eV, or −17 for Ba 5p, Zn 3d, Ga 4s and Ga 4p. A shell may have gaps between its marks, so its centre is a mean and needn't be a level. Weight in a distant band can pull a mark far out, and the centre too.", "Densities of states are of both spins, and are converged to about 5%, except beside narrow peaks and in dips. Those at the Fermi level are averaged over about 0.1 eV, so beside a steep edge they take in its tail.", "The rest of the states lies in shells that aren't named, such as most elements' outer s, or in no orbital, as between the atoms. Most metals' empty p shells aren't projected on, so their neighbours' counts and shares take in part of that weight.", "The empty d shell of Ba is projected on for the shares, and not for the counts.", "The d shell of Ba is wide enough to take in part of the neighbours' states, so its weight at the Fermi level can be too high.", "These states are calculated without spin–orbit coupling, which would split Ba 5p."], "values": {"filled_shells": {"Ba 5p": {"electrons_per_atom": 6.0, "centre_eV": -13.52, "lower_mark_eV": -13.7, "upper_mark_eV": -12.8}, "Pd 4d": {"electrons_per_atom": 9.6, "centre_eV": -3.02, "lower_mark_eV": -4.3, "upper_mark_eV": -2.1}, "Zn 3d": {"electrons_per_atom": 10.0, "centre_eV": -7.31, "lower_mark_eV": -7.4, "upper_mark_eV": -7.1}, "Ga 4s": {"electrons_per_atom": 1.5, "centre_eV": -6.11, "lower_mark_eV": -7.9, "upper_mark_eV": -1.2}, "Ga 4p": {"electrons_per_atom": 2.4, "centre_eV": -2.78, "lower_mark_eV": -6.5, "upper_mark_eV": -0.3}}, "states_at_the_fermi_level_per_eV_per_atom": 0.47, "mean_states_per_eV_per_atom_in_ranges_from_the_fermi_level": {"−1.5 to 0 eV": 0.33, "−0.3 to 0 eV": 0.37, "0 to 0.3 eV": 0.47, "0 to 1.5 eV": 0.53}, "shares_at_the_fermi_level_percent": {"Ba 5d": 26, "Pd 4d": 20, "Ga 4p": 17, "Ga 4s": 1, "the rest": 36}, "states_at_the_fermi_level_per_eV_per_atom_of_its_element": {"Ba 5d": 0.61, "Pd 4d": 0.23, "Zn 3d": 0.007, "Ga 4s": 0.06, "Ga 4p": 0.79}}, "structure": {"cell": {"a": 4.499, "c": 10.393}, "sites": [["Ba", "2g", 0, 0.5, 0.2425], ["Pd", "1a", 0, 0, 0], ["Pd", "1b", 0.5, 0.5, 0], ["Pd", "2g", 0, 0.5, 0.6196], ["Zn", "1c", 0.5, 0.5, 0.5], ["Zn", "2g", 0, 0.5, 0.8769], ["Ga", "1d", 0, 0, 0.5]], "relaxed_in": "r²SCAN", "starting_structure": "a calculated one from the Alexandria database"}, "ground_state": {"method": "r²SCAN", "program": "our DFT code", "energy_above_hull_meV_per_atom": 49, "magnetic_order": "none"}, "notes_on_the_results": {"notes": ["Within 1.5 eV of the Fermi level the density of states, per eV and atom and averaged over about 0.1 eV, is highest (0.66) at the upper end of that range. Within 1.5 eV of the Fermi level it is lowest (0.23) at −0.95 eV."]}, "run_times": {"this_property": ["Our DFT code, r²SCAN single point with density of states, 2 runs (10 atoms, 256 k-points, 1,575-point k-mesh for the density of states): 36 to 43 s each on 16 vCPUs (AMD EPYC).", "Of these, the runs added for the analysis of the shells (methods run: r²SCAN) used 11 vCPU-minutes.", "Of these, the runs added for the analysis of the Fermi level (methods run: r²SCAN) used 9.6 vCPU-minutes.", "A calculation may also rest on runs that weren't added for it."]}}